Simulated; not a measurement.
{"formula": "AgAlO2", "space_group": "Pna2_1", "property": "electronic permittivity and Born charges", "method": {"name": "HSE06 perturbation theory, with the ions held, on the structure from r²SCAN", "program": "dft", "known_error": "In our tests of HSE06 on 19 crystals without moments, the electronic permittivity was typically 2% from the measured one, and at worst 35% too low."}, "notes": ["The indices and the reflectance, at normal incidence, hold well below the gap and above the vibrations, and the polarisability is by Clausius and Mossotti's relation. A single permittivity is a mean over directions, and the single index and the reflectance follow from the mean electronic permittivity. The principal indices are listed lowest first, and the birefringence is their spread.", "Tensors have x along a and y in the plane of a and b, and a Born tensor is that of the atom at its site's listed position, with a row for each direction of the field. An element's sites are numbered in the structure's order.", "The structure's stability wasn't tested in HSE06.", "The remaining notes are on the crystal's structure and ground state.", "A real form can lie above another if it is made at high pressure or temperature. DFT can also misrank two forms, as r²SCAN puts rutile above anatase, and hcp Co above bcc.", "r²SCAN puts Cu's and Ag's filled d levels too high, so such a compound's gap is typically 0.8 to 1.5 eV too narrow, and can close."], "caution": "Some of these results are doubtful; see the notes after them.", "structure": {"cell": {"a": 5.394, "b": 6.969, "c": 5.418}, "sites": [["Ag", "4a", 0.0534, 0.1351, 0], ["Al", "4a", 0.0644, 0.6246, -0.0004], ["O", "4a", 0.0313, 0.5682, 0.3142], ["O", "4a", 0.1216, 0.1735, 0.4353]], "relaxed_in": "r²SCAN", "starting_structure": "a measured one from the Crystallography Open Database"}, "values": {"electronic_permittivity": 3.54, "refractive_index": 1.88, "principal_refractive_indices": [1.874, 1.88, 1.887], "birefringence": 0.013, "reflectance_below_the_gap": 0.093, "electronic_polarisability_Å3_per_formula_unit": 5.57, "electronic_permittivity_tensor": [[3.51, 0, 0], [0, 3.54, 0], [0, 0, 3.56]], "born_charges_e": [{"site": "Ag", "mean": 1.29, "tensor": [[1.1, -0.01, -0.03], [0.01, 1.4, -0.06], [0.01, -0.02, 1.38]]}, {"site": "Al", "mean": 2.68, "tensor": [[2.68, 0.03, 0.04], [-0.12, 2.68, 0.16], [-0.06, -0.11, 2.7]]}, {"site": "O1", "mean": -2.0, "tensor": [[-1.76, -0.13, 0.08], [-0.11, -2.04, 0.16], [0.06, 0.16, -2.2]]}, {"site": "O2", "mean": -1.98, "tensor": [[-2.03, 0.2, -0.03], [0.23, -2.04, -0.05], [-0.08, -0.01, -1.87]]}]}, "ground_state": {"method": "r²SCAN", "program": "dft", "energy_above_hull_meV_per_atom": 83, "magnetic_order": "none"}, "notes_on_the_results": {"notes": ["Where the gap without exact exchange is narrow or closed, as it is here, HSE06's electronic permittivity can be far off.", "The remaining notes are on the crystal's structure and ground state.", "The crystal lies 83 meV per atom above another structure of this formula, a measured one (COD 1509232) in space group P6_3/mmc."]}, "run_times": {"this_property": ["HSE06 single point (16 atoms, 36 k-points): 32 s on 16 vCPUs (AMD EPYC).", "HSE06 DFPT permittivity and Born charges with their ground state (16 atoms, 36 k-points): 8.2 min on 16 vCPUs (AMD EPYC).", "Together these used 2.3 vCPU-hours."]}}